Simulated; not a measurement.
{"formula": "Ba2SrCu2HgO6", "space_group": "P4/mmm", "property": "relaxed structure and formation energy", "method": {"name": "r²SCAN", "program": "dft", "known_error": "On oxides and halides in our tests, it missed measured formation enthalpies by 0.07 eV per atom and volumes by 1% on average. Its competing phases and elements may have used any of our builds. Put on one zero, their energies agreed within 0.13 meV per atom in nine of ten, but about one magnetic run in fifty ended in another state."}, "notes": ["A learned potential took the relaxation's first steps, and DFT finished it. No distortion of lower symmetry was looked for, except any that an order of spins or orbitals brings, so the crystal may be unstable against one.", "The values with spin–orbit coupling rest on a further run, with no atom moved and the spins started along c. All the others leave it out.", "The hull is built from a list of measured and predicted phases of these elements, in the same method. Most of those were relaxed by a learned potential and then loosely by DFT, which in a few left the potential's cell as it was.", "In our tests the cohesive energies of 22 transition metals missed by 0.4 eV per atom on average, and a compound carries its elements' errors in proportion.", "A label such as O1 counts that element's sites, in the structure's order.", "Our list of phases has no other structure of this formula, so none was compared.", "r²SCAN binds monovalent Cu in oxides too weakly against divalent Cu and the metal, by about 0.1 eV for each Cu atom in our test against measurement. So it makes Cu₂O unstable against CuO and Cu, though the real one is stable.", "Its gap is called direct or indirect in the zone of the magnetic cell, which is twice as large as the crystal's primitive cell and folds its bands.", "r²SCAN can choose the wrong magnetic order, or give one to a crystal that really has none."], "caution": "Some of these results are doubtful; see the notes after them.", "structure": {"cell": {"a": 3.898, "c": 13.047}, "sites": [["Ba", "2g", 0, 0, 0.2764], ["Sr", "1a", 0, 0, 0], ["Cu", "2h", 0.5, 0.5, 0.13], ["Hg", "1d", 0.5, 0.5, 0.5], ["O", "2h", 0.5, 0.5, 0.3486], ["O", "4i", 0, 0.5, 0.1318]], "relaxed_in": "r²SCAN", "before_relaxation": {"source": "a calculated one from the Alexandria database", "space_group": "P4/mmm", "cell": {"a": 3.941, "c": 13.283}, "sites": [["Ba", "2g", 0, 0, 0.2755], ["Sr", "1a", 0, 0, 0], ["Cu", "2h", 0.5, 0.5, 0.1279], ["Hg", "1d", 0.5, 0.5, 0.5], ["O", "2h", 0.5, 0.5, 0.3484], ["O", "4i", 0, 0.5, 0.131]]}}, "values": {"formation_energy_eV_per_atom": -1.863, "energy_above_hull_meV_per_atom": 1, "cohesive_energy_eV_per_atom": 4.46, "band_gap_eV": 0.25, "gap_is_direct": false, "least_direct_gap_eV": 1.13, "density_g_per_cm3": 6.58, "volume_Å3_per_atom": 16.52, "magnetic_order": "antiferromagnetic", "kind_of_order_is_decided_in_this_method": true, "net_moment_μB_per_formula_unit": 0.0, "formation_energy_with_spin_orbit_eV_per_atom": -1.869, "band_gap_with_spin_orbit_eV": 0.25, "dimensions_of_bonding": 3, "is_polar": false, "nearest_neighbours_Å": {"Cu–O": 1.95, "Hg–O": 1.98, "Sr–O": 2.6, "Ba–O": 2.71}, "neighbours": {"Ba": "8 O (4 at 2.71 and 4 at 2.91 Å)", "Sr": "8 O at 2.60 Å [distorted SrO₈ cube]", "Cu": "5 O (4 at 1.95 and 1 at 2.85 Å) [CuO₄ square]", "Hg": "2 O at 1.98 Å (180° apart)", "O1": "1 Hg at 1.98 Å, 1 Cu at 2.85 Å and 4 Ba at 2.91 Å", "O2": "2 Cu at 1.95 Å (179° apart), 2 Sr at 2.60 Å and 2 Ba at 2.71 Å"}, "shortest_distances_of_other_pairs_Å": {"Sr–Cu": 3.24, "Ba–Cu": 3.35, "Cu–Cu": 3.39, "Ba–Sr": 3.61, "Ba–Ba": 3.9, "Sr–Sr": 3.9, "Hg–Hg": 3.9}, "lowest_mixture_of_other_formulas": [{"formula": "Ba2CuHgO4", "space_group": "P4/mmm", "share_of_atoms": 0.667, "formation_energy_eV_per_atom": -1.827, "structure_is_from": "the Materials Project"}, {"formula": "SrCuO2", "space_group": "Cmcm", "share_of_atoms": 0.333, "formation_energy_eV_per_atom": -1.941, "structure_is_from": "the Materials Project"}], "energy_above_that_mixture_meV_per_atom": 1}, "notes_on_the_results": {"notes": ["Through its 8 O, Ba shares faces with 4 Ba, 1 Sr and 4 Cu, and corners with 4 Ba and 4 Sr. Through its 8 O, Sr shares faces with 2 Ba, edges with 4 Sr and 8 Cu, and corners with 8 Ba. Through its 5 O, Cu shares faces with 4 Ba, edges with 4 Sr, and corners with 4 Cu (Cu–O–Cu 179°). That count leaves out Hg.", "The formation energy is relative to bcc Ba, fcc Sr (ferromagnetic in r²SCAN, unlike the real metal; the moments lower that metal by about 8 meV per Sr atom), fcc Cu, solid Hg and O₂ molecules.", "Without a U, the gap in r²SCAN of a compound with moments on an open d shell can be several times too narrow."]}, "run_times": {"relaxation_and_ground_state": ["The learned potential PET-MAD, first guess at the structure, which DFT may not use (12 atoms): 8 s on 4 vCPUs (AMD EPYC).", "r²SCAN single point, 12 runs: from 13 s (12 atoms, 50 k-points, spin-polarised) to 55 s (24 atoms, 64 k-points, spin-polarised, light settings) on 4 vCPUs (Intel Xeon), summing to 5.3 min.", "r²SCAN single point, 9 runs (spin-polarised): from 11 s (12 atoms, 486 k-points) to 24 s (24 atoms, 64 k-points, light settings) on 16 vCPUs (Intel Xeon), summing to 2.8 min.", "r²SCAN relaxation, 4 runs (spin-polarised): from 10 s (12 atoms, 196 k-points, 5 steps) to 22 s (24 atoms, 100 k-points, 4 steps) on 16 vCPUs (Intel Xeon), summing to 61 s.", "r²SCAN single point (24 atoms, 100 k-points, spin-polarised): 2.1 min on 16 vCPUs (Intel Xeon).", "r²SCAN relaxation (24 atoms, 100 k-points, spin-polarised, 5 steps): 10 min on 16 vCPUs (Intel Xeon).", "r²SCAN single point with band energies, 4 runs (24 atoms, spin-polarised): from 15 s (100 k-points, bands at 16 k-points) to 38 s (100 k-points, bands at 60 k-points) on 16 vCPUs, summing to 96 s.", "r²SCAN+SOC single point with band energies (24 atoms, 32 k-points, bands at 11 k-points): 25 s on 16 vCPUs (AMD EPYC).", "Together these used 5.2 vCPU-hours."]}}